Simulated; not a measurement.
{"formula": "AgAu2", "space_group": "Cmcm", "property": "plasma frequency and Fermi velocity", "method": {"name": "r²SCAN", "program": "The DFT code and BoltzTraP2 26.3.1", "known_error": "In our tests on 28 metals, its plasma frequencies missed the measured ones by 13% in the median and were mostly too high, most of all in the magnets Fe and FeSn, at 1.7 and 2.6 times the measured."}, "notes": ["BoltzTraP2 interpolated the bands from 2203 irreducible k-points. The sums over the Fermi surface are at 300 K, without spin–orbit coupling. The plasma frequency is Drude's, unscreened. All electrons are taken to have one mean free path λ, which isn't calculated. Correlations that make electrons heavier are left out."], "structure": {"cell": {"a": 4.113, "b": 12.348, "c": 4.117}, "sites": [["Ag", "4c", 0, 0.0834, 0.25], ["Au", "4c", 0, 0.4177, 0.25], ["Au", "4c", 0, 0.7493, 0.25]], "relaxed_in": "r²SCAN", "starting_structure": "a calculated one from the Alexandria database"}, "values": {"plasma_frequency_eV": 8.12, "rms_fermi_velocity_1e5_m_per_s": 12.9, "resistivity_times_mean_free_path_1e-16_ohm_m2": 10.1, "lowest_plasma_frequency_eV": 7.69, "highest_plasma_frequency_eV": 8.37, "resistivity_times_mean_free_path_along_best_axis_1e-16_ohm_m2": 9.39, "resistivity_times_mean_free_path_along_worst_axis_1e-16_ohm_m2": 11.1}, "ground_state": {"method": "r²SCAN", "program": "dft", "energy_above_hull_meV_per_atom": 3, "magnetic_order": "none"}, "notes_on_the_results": {"notes": ["The plasma frequency is 8.37 eV along c, 8.26 along b and 7.69 along a, with a root mean square of 8.12. On their own k-mesh, these sums have 0.26 states per eV and atom at the Fermi level.", "The resistivity times λ is 9.39 × 10⁻¹⁶ Ω m² along c, 9.81 along b and 11.1 along a, with a harmonic mean of 10.1."]}, "run_times": {"this_property": ["r²SCAN single point with band energies (6 atoms, 400 k-points, bands at 132 k-points): 18 s on 4 vCPUs (AMD EPYC).", "r²SCAN single point with band energies, 7 runs (6 atoms, 400 k-points): from 7 s (bands at 318 k-points) to 13 s (bands at 1,102 k-points) on 16 vCPUs (AMD EPYC), summing to 77 s.", "BoltzTraP2, band interpolation and Boltzmann transport, 4 runs (6 atoms, 5 bands): from 7 s (132 irreducible k-points) to 32 s (2,203 irreducible k-points) on 4 vCPUs (AMD EPYC), summing to 55 s.", "Together these used 25 vCPU-minutes."]}}